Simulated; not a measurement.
{"what": "The least recoil energy that knocks RuO off a surface, as in sputtering and in the ion step of plasma atomic layer etching", "surface": "bare Ru(10-10), then modified (added O: 6 in the cell, or 6.5 per nm²)", "kick": "It's given to the group RuO, led by its Ru, with ligands that it shared with its neighbours, along the outward normal. All its atoms get the same velocity, whereas a real collision usually hits one. Of a recoil of the Ru alone, only 86% would be the motion of the group as a whole, so its threshold could be quite different.", "series": "Other records change the material, its ending, the modifier, its coverage, the kicked atoms or the angle.", "method": "Born–Oppenheimer molecular dynamics in plane-wave PAW DFT, with r²SCAN in VASP, a cutoff of 400 eV and no dipole correction. It has a shifted 2×2 mesh, Gaussian smearing of 0.2 eV, whose free energy it follows, and the PAW files O and Ru.", "search": "The kicked atoms are given one common velocity, and the rest start still, at 0 K. Velocity Verlet moves them on VASP's forces, with no thermostat and a time step that keeps each move under about 0.1 Å. As bonds stretch, the electrons are solved again from spin-polarised starts, and a lower state is taken. A trial near the threshold then goes back to about where that state became the lower. The energy that it still gains is added to the outward motion of the kicked atoms and their ligands. A trial ends once the leading atom has turned back, or has come clear, with whatever it carries, by 2.5 Å more than the covalent radii's sum and at least 4 Å, or by 0.8 Å less once it's over the whole slab and pulled by under 0.2 eV/Å. One that does neither in 1.6 ps or 700 steps, or that nears the slab's next image, counts as not leaving. One that is clear counts as leaving if it has energy to spare. That is its kinetic energy along the normal, less the binding that remains and the numerical drift of the total energy, of which a hot molecule, or one with atoms that weren't kicked, is charged only its rise's share. The binding comes from the slab and the fragment calculated apart, each neutral and as it stands. Kicks are tried until one that takes it off and one that doesn't lie within 6%. That assumes that a stronger kick never does less, which can fail where the atom runs into others or can take them with it.", "limits": "This is one site and one direction, and counts only the first flight. What leaves is taken to be neutral, and the electrons stay in their lowest state that was found. Their total spin is free to change, which a real flight may be too quick for, and would then cost more. There are no vibrations, which would spread the threshold, and no spin–orbit coupling, which would lower it for a heavy open-shell atom. It isn't the ion energy at which sputtering begins, since an ion passes on only part of its energy, and that has to be turned outwards.", "check_against_measurements": "Three thresholds in r²SCAN were checked against electron-beam damage. A threshold's largest part is the energy to free an atom, which was checked by 24 elements' cohesive energies, without zero-point or spin–orbit terms. In r²SCAN those are a mean of 0.36 eV (6%) off, and the differences between elements 0.51 eV (25%), of which 94% have the right sign. The three thresholds meet the marks that were set beforehand, but those differences miss theirs, of 20%, so a comparison between elemental solids is rough. Ru's own cohesive energy is 6.36 eV, 5.7% under the measured one (Kittel, 2005). Its bonds to other elements weren't checked.", "slab": "Ru₆₄O₆, over 92 Å². The slab was cut from the bulk crystal, with 8 atomic layers. The lowest 2 are held at the bulk's places. The modified layer is the lowest, in r²SCAN+rVV10 in our DFT code, of those that learned potentials proposed after 8,540 trial structures. A plasma leaves a layer that is less ordered, and often thicker. Its lattice is r²SCAN+rVV10's, from our DFT code. Its free atoms were relaxed in r²SCAN in VASP, to a largest force of 0.04 eV/Å.", "threshold_in_r²SCAN": {"no_threshold": "The search was stopped unfinished, for want of computing time. A kick of 12.85 eV took the Ru off, as RuO. One of 10.2 eV didn't."}, "the_kicked_atoms": {"about": "In r²SCAN, before the kick. Bonds are judged by distance, up to 1.25 times the covalent radii's sum, but none is counted between a compound's cations, and only one for an H on a non-metal. Bader's charges scatter by about 0.1 e between like atoms.", "kicked_mass_Da": 117.1, "depth_of_the_Ru_under_the_highest_atom_Å": 1.01, "bonds_to_the_rest_Å": {"Ru–Ru": [2.49, 2.57, 2.59, 2.63, 2.69, 2.7, 2.79, 3.0], "Ru–O": [2.04], "O–Ru": [2.01, 2.02]}, "bonds_within_the_group_Å": {"Ru–O": [2.03]}, "in_the_way": "Going straight, a kicked Ru would pass 1.82 Å from O 67. They're 2.04 Å apart at rest, and their covalent radii sum to 2.12. So it probably has to squeeze past, and the threshold may not be a measure of its bonds alone.", "Bader_charges_e": {"the_kicked_Ru": 0.5, "the_whole_group": -0.29, "mean_of_the_atoms_that_hold_it": {"O": -0.83, "Ru": 0.23}}}, "frozen_removal_energy": {"about": "The energy to take the kicked atoms far away with every atom frozen, theirs and the slab's, as single points on the r²SCAN structure. The slab and the free atoms are each neutral, and each the lowest that a few starting spins led to. The other methods start from r²SCAN's electronic states, and only rVV10 has long-range dispersion. Nothing relaxes, so it's more than a desorption energy.", "eV": {"r²SCAN": 9.47, "r²SCAN+rVV10": 9.98, "PBEsol": 10.87, "RPBE": 8.09}, "the_methods": "agree that it costs energy", "spread_eV": 2.78, "spread_%_of_r²SCAN's": 29.4, "moments_in_r²SCAN_μB": {"free RuO": 4, "the slab that is left": 1.94}, "note": "The slab that is left has 0.0 μB in PBEsol and 0.0 μB in RPBE."}, "trials_in_r²SCAN": [{"kick_eV": 10.2, "outcome": "the Ru turned back", "after_fs": 246, "steps_calculated": 93, "highest_rise_of_the_group's_centre_Å": 3.51, "gained_by_changes_of_spin_state_eV": 0.08, "drift_of_the_total_energy_%_of_the_kick": -0.4}, {"kick_eV": 12.85, "outcome": "RuO leaves", "after_fs": 188, "steps_calculated": 92, "highest_rise_of_the_group's_centre_Å": 4.63, "kinetic_energy_along_the_normal_eV": 1.52, "binding_that_remains_eV": 0.04, "spare_eV": 1.44, "gained_by_changes_of_spin_state_eV": 0.41, "drift_of_the_total_energy_%_of_the_kick": 0.5}, {"kick_eV": 13.56, "outcome": "RuO leaves", "after_fs": 193, "steps_calculated": 89, "highest_rise_of_the_group's_centre_Å": 4.78, "kinetic_energy_along_the_normal_eV": 1.28, "binding_that_remains_eV": 0.04, "spare_eV": 1.14, "gained_by_changes_of_spin_state_eV": 0.04, "drift_of_the_total_energy_%_of_the_kick": 1.1}], "tests_of_the_method": {"The frozen removal energy in r²SCAN on a shifted 3×4 mesh": {"eV": 9.34, "difference_eV": -0.13, "difference_%": -1.4}}, "structure": {"about": "In Å, with atoms counted from 0.", "cell": [[10.788, 0.0, 0.0], [0.0, 8.504, 0.0], [0.0, 0.0, 22.7]], "symbols": ["Ru", "Ru", "Ru", "Ru", "Ru", "Ru", "Ru", "Ru", "Ru", "Ru", "Ru", "Ru", "Ru", "Ru", "Ru", "Ru", "Ru", "Ru", "Ru", "Ru", "Ru", "Ru", "Ru", "Ru", "Ru", "Ru", "Ru", "Ru", "Ru", "Ru", "Ru", "Ru", "Ru", "Ru", "Ru", "Ru", "Ru", "Ru", "Ru", "Ru", "Ru", "Ru", "Ru", "Ru", "Ru", "Ru", "Ru", "Ru", "Ru", "Ru", "Ru", "Ru", "Ru", "Ru", "Ru", "Ru", "Ru", "Ru", "Ru", "Ru", "Ru", "Ru", "Ru", "Ru", "O", "O", "O", "O", "O", "O"], "positions": [[2.697, 1.063, 2.0], [2.697, 5.315, 2.0], [5.394, 1.063, 2.0], [5.394, 5.315, 2.0], [8.091, 1.063, 2.0], [8.091, 5.315, 2.0], [0.0, 1.063, 2.0], [0.0, 5.315, 2.0], [4.045, 3.189, 2.779], [4.045, 7.441, 2.779], [6.742, 3.189, 2.779], [6.742, 7.441, 2.779], [9.44, 3.189, 2.779], [9.44, 7.441, 2.779], [1.348, 3.189, 2.779], [1.348, 7.441, 2.779], [4.046, 1.059, 4.274], [4.045, 5.319, 4.286], [6.743, 1.069, 4.277], [6.733, 5.314, 4.28], [9.438, 1.064, 4.272], [9.441, 5.321, 4.287], [1.347, 1.062, 4.278], [1.354, 5.309, 4.279], [5.394, 3.181, 5.062], [5.396, 7.442, 5.066], [8.089, 3.19, 5.069], [8.082, 7.439, 5.067], [-0.002, 3.185, 5.057], [-0.001, 7.44, 5.061], [2.703, 3.189, 5.053], [2.697, 7.445, 5.05], [5.396, 1.062, 6.687], [5.401, 5.318, 6.678], [8.096, 1.068, 6.678], [8.079, 5.315, 6.691], [-0.001, 1.058, 6.675], [0.0, 5.31, 6.659], [2.697, 1.058, 6.67], [2.7, 5.315, 6.658], [6.742, 3.205, 7.437], [6.747, 7.462, 7.4], [9.438, 3.226, 7.387], [9.433, 7.456, 7.415], [1.355, 3.146, 7.434], [1.341, 7.414, 7.363], [4.053, 3.193, 7.368], [4.038, 7.45, 7.438], [6.746, 1.027, 8.986], [6.722, 5.323, 9.019], [9.43, 1.082, 8.971], [9.471, 5.313, 8.985], [1.353, 0.991, 8.947], [1.367, 5.288, 8.948], [4.058, 1.08, 8.984], [4.014, 5.305, 8.961], [7.977, 3.174, 9.758], [8.24, 7.429, 9.76], [0.135, 3.213, 9.691], [-0.061, 7.467, 9.714], [2.61, 3.249, 9.684], [2.773, 7.44, 9.735], [5.482, 3.193, 9.758], [5.244, 7.434, 9.731], [9.539, 2.234, 10.664], [1.407, -0.04, 10.716], [6.728, 1.955, 10.756], [6.676, 6.506, 10.679], [-1.259, 6.228, 10.774], [3.944, 2.221, 10.678]], "held_atoms": [0, 1, 2, 3, 4, 5, 6, 7, 8, 9, 10, 11, 12, 13, 14, 15], "kicked_atoms": [57, 68], "direction_of_the_kick": [0, 0, 1], "moves_of_over_0.2_Å_by_the_end_of_the_trial_at_12.85_eV": {"Ru 49": [0.17, 0.06, 0.14], "Ru 57": [1.05, -0.4, 4.86], "Ru 59": [-0.23, 0.05, 0.43], "O 65": [-0.02, -0.13, 0.26], "O 67": [-0.35, 0.01, 0.05], "O 68": [-1.86, 1.1, 3.19]}}, "run_times": ["r²SCAN relaxation in VASP (70 atoms): 1,331 s on 32 vCPUs (AMD EPYC).", "single point in VASP (r²SCAN), 6 runs (68 to 70 atoms): 295 to 8,800 s each on 32 vCPUs (AMD EPYC, Intel Xeon).", "single points of a free atom or molecule in VASP, in several spin states (r²SCAN), 3 runs (2 atoms): 219 to 1,089 s each on 16 vCPUs (Intel Xeon).", "a leg of a r²SCAN trajectory in VASP, 24 runs (70 atoms): 3,264 to 12,482 s each on 32 vCPUs (AMD EPYC, Intel Xeon).", "single points in VASP (r²SCAN, r²SCAN+rVV10, PBEsol, RPBE), 2 runs (68 to 70 atoms): 538 to 1,576 s each on 32 vCPUs (AMD EPYC).", "single points of a free atom or molecule in VASP, in several spin states (r²SCAN, r²SCAN+rVV10, PBEsol, RPBE) (2 atoms): 437 s on 16 vCPUs (AMD EPYC).", "r²SCAN single point in VASP, with Bader's charges by critic2 (70 atoms): 294 s on 32 vCPUs (Intel Xeon)."]}